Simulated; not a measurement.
{"formula": "CdGeO3", "space_group": "R-3", "property": "dielectric response", "method": {"name": "r²SCAN perturbation theory, at 0 K", "program": "dft", "known_error": "In our tests against measurements, in r²SCAN, electronic permittivities of main-group and closed-shell compounds were typically 4% too high (65 crystals), and static ones under 20 were 4% off (85, mostly measured at room temperature)."}, "notes": ["The indices and the reflectance, at normal incidence, hold well below the gap and above the vibrations, and the polarisability is by Clausius and Mossotti's relation. A single permittivity is a mean over directions, and the single index and the reflectance follow from the mean electronic permittivity. The principal indices are listed lowest first, and the birefringence is their spread.", "Tensors have x along a and y in the plane of a and b, and a Born tensor is that of the atom at its site's listed position, with a row for each direction of the field.", "The listed frequencies are harmonic, at Γ and transverse, with each degenerate set given once. Stability away from Γ wasn't calculated.", "The remaining notes are on the crystal's structure and ground state.", "The measured crystal that matches it was made under high pressure, and may be only metastable at normal pressure.", "A real form can lie above another if it is made at high pressure or temperature. DFT can also misrank two forms, as r²SCAN puts rutile above anatase, and hcp Co above bcc.", "The gap of an oxide of Zn, Cd, In or tetravalent Sn in r²SCAN is often half the real one."], "caution": "The crystal's structure or ground state is in some doubt; see the notes after the results.", "values": {"static_permittivity": 12.5, "electronic_permittivity": 4.2, "ionic_permittivity": 8.31, "refractive_index": 2.05, "principal_refractive_indices": [2.046, 2.046, 2.055], "birefringence": 0.009, "reflectance_below_the_gap": 0.118, "electronic_polarisability_Å3_per_formula_unit": 6.98, "static_permittivity_tensor": [[11.6, 0, 0], [0, 11.6, 0], [0, 0, 14.3]], "electronic_permittivity_tensor": [[4.19, 0, 0], [0, 4.19, 0], [0, 0, 4.22]], "born_charges_e": [{"site": "Cd", "mean": 2.5, "tensor": [[2.41, 0.03, 0], [-0.03, 2.41, 0], [0, 0, 2.68]]}, {"site": "Ge", "mean": 3.97, "tensor": [[4.19, -0.07, 0], [0.07, 4.19, 0], [0, 0, 3.53]]}, {"site": "O", "mean": -2.16, "tensor": [[-2.33, -0.25, 0.35], [-0.27, -2.07, -0.28], [0.39, -0.26, -2.07]]}], "infrared_active_frequencies_cm-1": [162, 167, 325, 400, 454, 516, 544, 645], "permittivity_that_each_adds": [2.4, 0.75, 1.7, 0.11, 2.45, 0.85, 0.04, 0.02], "other_optical_frequencies_cm-1": [114, 144, 209, 277, 336, 378, 429, 588, 692, 704], "highest_polar_longitudinal_frequency_cm-1": 688}, "structure": {"cell": {"a": 5.111, "c": 15.016}, "sites": [["Cd", "6c", 0, 0, 0.1336], ["Ge", "6c", 0, 0, 0.3405], ["O", "18f", 0.0103, 0.3933, 0.929]], "relaxed_in": "r²SCAN", "starting_structure": "a measured one from the Crystallography Open Database"}, "ground_state": {"method": "r²SCAN", "program": "dft", "energy_above_hull_meV_per_atom": 12, "magnetic_order": "none"}, "notes_on_the_results": {"notes": ["Of the 8.31 that the ions add to the mean permittivity, 2.45 comes from the vibration at 454 cm⁻¹ (kinetic energy 83% O and 16% Ge), 2.40 from that at 162 cm⁻¹ (47% Cd, 37% O and 16% Ge) and 1.70 from that at 325 cm⁻¹ (85% O and 15% Ge). The polar vibrations' mean frequency, weighted by what each adds and taken over inverse squares, is 235 cm⁻¹.", "The lowest optical vibration's kinetic energy is 96% Cd, and the highest one's 100% O.", "The structure's symmetry forbids piezoelectricity.", "The remaining notes are on the crystal's structure and ground state.", "Another structure of this formula, one from the Materials Project in space group I4_1/a, lies 7 meV per atom below the crystal."]}, "run_times": {"this_property": ["r²SCAN DFPT Γ-point phonons, permittivity and Born charges with their ground state (10 atoms, 162 k-points, further k-points of its own for the field's response): 35 s on 16 vCPUs (AMD EPYC)."]}}